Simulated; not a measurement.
{"formula": "Pt2SnSb", "space_group": "P-6m2", "property": "Bader charges", "method": {"name": "r²SCAN, with Bader's analysis of the density", "program": "our DFT code", "known_error": "In our tests on over 100 crystals, our DFT code's and VASP's mean charges of an element differed by 0.01 e in the median, and by about 0.3 e at most, in perchlorates, where our DFT code's match a calculation with all the electrons."}, "notes": ["A Bader charge is not an oxidation state: in a salt it's usually smaller, and in an alloy it also counts how the atoms share the space.", "Our own script averages the atoms' charges, and gives any maximum of the density on a bond between two like atoms of a non-metal or metalloid to those atoms.", "Electrons between the atoms, as in an electride, count as an atom's unless the density has a maximum there.", "The values leave out spin–orbit coupling."], "values": {"mean_charges_e": {"Pt": -0.81, "Sn": 0.95, "Sb": 0.68}, "mean_basin_volumes_Å3": {"Pt": 21.6, "Sn": 18.4, "Sb": 20.6}}, "structure": {"cell": {"a": 4.158, "c": 5.487}, "sites": [["Pt", "2g", 0, 0, 0.25], ["Sn", "1c", "1/3", "2/3", 0], ["Sb", "1f", "2/3", "1/3", 0.5]], "relaxed_in": "r²SCAN", "starting_structure": "a calculated one, made by putting other elements into a structure from the Materials Project or the Crystallography Open Database and relaxing it with the learned potential PET-OMat"}, "ground_state": {"method": "r²SCAN", "program": "our DFT code", "energy_above_hull_meV_per_atom": 0, "magnetic_order": "none"}, "run_times": {"this_property": ["Our DFT code, r²SCAN single point with Bader charges (4 atoms, 3,072 k-points): 21 s on 4 vCPUs (AMD EPYC)."]}}